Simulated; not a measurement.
{"formula": "Tl2ReBr6", "space_group": "Fm-3m", "property": "magnetocrystalline anisotropy and orbital moments", "method": {"name": "r²SCAN with spin–orbit coupling, in the projected form, by second variation", "program": "dft", "known_error": "On insulators with first-row d³ or high-spin d⁵ ions in our tests, it missed the measured anisotropy by up to 0.35 meV per magnetic atom. On eight of those in the DFT code, second variation missed by up to 0.13 meV, which was half of that crystal's measured value, and gave the wrong sign for one with a tiny anisotropy. r²SCAN has no unique form for spins that can tilt. On 60 random magnets with small cells, in the DFT code but with older PAW data and coarser k-meshes, the spin–orbit part in its multicollinear form, which we trust less, differed from the projected form's by a median of 21%, and had the other sign for 6. In the projected form, second variation came within 10% of self-consistent runs for 56 of the 58 of those that had both."}, "notes": ["With so heavy an element, second variation can be a third off a self-consistent result.", "With 4d and 5d ions we have set three insulators against measurements, whose sizes are uncertain by a factor of two or three. For SrRu₂O₆ and NaOsO₃ r²SCAN gave the measured easy axis, but a smaller size, by up to about five times, or fifteen with canting left out. For (NH₄)₂ReF₆, with rubidium standing in for its ammonium, it gave about twice the size that a powder's susceptibility suggests, and the other sign.", "The anisotropy is for 0 K, and includes the dipolar energy. We haven't tested the orbital moments against measurements.", "The remaining notes are on the crystal's structure and ground state.", "Without a U, the gap in r²SCAN+rVV10 of a compound with moments on an open d shell can be several times too narrow.", "The magnetic orders were compared without spin–orbit coupling, which is strong on Re, and can change which is lowest.", "r²SCAN+rVV10 can choose the wrong magnetic order, or give one to a crystal that really has none."], "caution": "The crystal's structure or ground state is in some doubt; see the notes after the results.", "values": {"anisotropy_constant_MJ_per_m3": 0.2, "anisotropy_energy_meV_per_magnetic_atom": 0.34, "easy_axis": "c", "direction_is_clear_of_the_known_error": false, "orbital_moments_μB": {"spins along c": {"Re": -0.052, "Br": 0.01}, "spins along a": {"Re": -0.05, "Br": 0.009}}}, "structure": {"cell": {"a": 10.238}, "sites": [["Tl", "8c", 0.25, 0.25, 0.25], ["Re", "4a", 0, 0, 0], ["Br", "24e", 0.2447, 0, 0]], "relaxed_in": "r²SCAN+rVV10", "starting_structure": "a calculated one, made by putting other elements into a structure from the Materials Project or the Crystallography Open Database and relaxing it with the learned potential PET-OMat"}, "ground_state": {"method": "r²SCAN+rVV10", "program": "dft", "energy_above_hull_meV_per_atom": 0, "magnetic_order": "antiferromagnetic"}, "notes_on_the_results": {"notes": ["In the calculated order, spins are opposed in 2/3 of the Re–Re pairs at 7.24 Å and in none at 10.24 Å. The real crystal's pattern can be another.", "Spin–orbit coupling is added to the collinear state by second variation. In r²SCAN the spin moments within atomic spheres are Re ±1.93, Br ±0.03 μB. Without spin–orbit coupling, and on a rough k-mesh, the gap is about 1.5 eV.", "The easy axis comes out as c. Spins at right angles to it, along a, cost 0.338 meV per magnetic atom more, so K = 0.202 MJ/m³, to within about 0.001 from the k-points and their smearing. In our tests on insulators semilocal functionals have missed by as much as this K, so which direction is easiest is in some doubt. The order has less symmetry than the crystal, and this is for the domain whose spins are reversed by the shortest step along [011] and kept by that along [110].", "In meV per magnetic atom, the energy along a less that along c is made of +0.344 from spin–orbit coupling in second variation and −0.005 from the dipolar fields between the atoms (without a sample's shape). Half the change in each element's spin–orbit energy is Tl +0.021, Re +0.349, Br −0.061. That splits what two elements cause together equally between them, and would add up to the first part if second order were exact.", "Orbital moments are means over a site's atoms, projected on orthogonalised (Löwdin) atomic orbitals, in second variation, and positive where parallel to the atom's spin.", "The dipolar part is summed over the spin density of the run without spin–orbit coupling. It leaves out each atom's field on itself, taking an atom to be all the points that lie nearest to it. With touching spheres as the atoms, it would be −0.006 meV per magnetic atom, in place of −0.005.", "In its projected form, r²SCAN sees the spin density only along the direction that is being tested, so a tilt of the spins away from that direction has no exchange field.", "The finest k-mesh has 256 points, with a smearing of 0.05 eV. The directions are compared by their free energies at that smearing. The PAW data and the cutoff, of 462 eV, are the defaults of the DFT code.", "The remaining notes are on the crystal's structure and ground state.", "In its magnetic order, a distortion strains the crystal by up to 0.3%, which is averaged out in the structure that is given."]}, "run_times": {"this_property": ["r²SCAN single point (18 atoms, 32 k-points, spin-polarised): 15 s on 4 vCPUs (Intel Xeon).", "NumPy and SciPy, dipolar sum over the spin density: 13 s on 4 vCPUs (Intel Xeon).", "r²SCAN single point with force-theorem magnetic anisotropy, continued from the converged state, 2 runs (18 atoms, 32 k-points, spin-polarised): 54 s and 2.0 min (256-point k-mesh for the non-self-consistent bands) on 4 vCPUs (Intel Xeon).", "Together these used 14 vCPU-minutes."]}}